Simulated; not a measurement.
{"formula": "Rb2Ac2HfS6", "space_group": "C2/m", "property": "orbital make-up of the electronic states", "method": {"name": "r²SCAN+rVV10, with Löwdin's projections of the states", "program": "our DFT code", "known_error": "In our tests on 61 crystals, our DFT code and VASP agreed within 0.05 eV on a centre and 1 point on a share nine times in ten, but another choice of orbitals often changes a share by 10 to 60% of itself, and typically moves a centre by 0.1 eV, or by 0.3 for an early metal's d and 0.7 for a metal's p."}, "notes": ["Our DFT code projects the states on free atoms' orbitals, made orthogonal by Löwdin's method, and our own script averages over energy, so counts and shares are approximate.", "A shell's centre is the mean energy of the middle 80% of its filled states, over all its element's atoms, and its marks are the means around their 10% and 90% points. Its count includes its share of the bonds, so a formally empty shell has one too.", "Energies are from the valence-band top, and states are counted down to −12 eV, or −17 for Rb 4p, Ac 6d, Hf 5d and S 3p. A shell may have gaps between its marks, so its centre is a mean and needn't be a level. Weight in a distant band can pull a mark far out, and the centre too.", "The shares of the highest filled and the lowest empty state are means over any states that are degenerate with them. Those within 0.3 eV can differ, since a flatter band nearby can outweigh that state.", "The rest of the states lies in shells that aren't named, such as most elements' outer s, or in no orbital, as between the atoms. Most metals' empty p shells aren't projected on, so their neighbours' counts and shares take in part of that weight.", "The d shell of Ac is wide enough to take in part of the neighbours' states, so its weight in the filled states can be too high.", "The f shell of Ac is empty in the free atom, so its count is mixed in from other states, and its weight in the filled states depends much on the projection.", "These states are calculated without spin–orbit coupling, which would split Hf 5d and Rb 4p.", "The remaining notes are on the crystal's structure and ground state.", "The gap in r²SCAN+rVV10 is typically 20 to 30% too narrow, by our tests."], "values": {"filled_shells": {"Rb 4p": {"electrons_per_atom": 6.0, "centre_eV": -9.96, "lower_mark_eV": -10.5, "upper_mark_eV": -9.8}, "Ac 6d": {"electrons_per_atom": 1.7, "centre_eV": null, "lower_mark_eV": null, "upper_mark_eV": -0.6}, "Ac 5f": {"electrons_per_atom": 0.5, "centre_eV": -2.24, "lower_mark_eV": -10.6, "upper_mark_eV": -0.1}, "Hf 5d": {"electrons_per_atom": 2.5, "centre_eV": null, "lower_mark_eV": null, "upper_mark_eV": -1.3}, "S 3p": {"electrons_per_atom": 4.8, "centre_eV": -1.24, "lower_mark_eV": -2.5, "upper_mark_eV": -0.2}}, "shares_within_0.3_eV_of_the_valence_band_top_percent": {"S 3p": 90, "Ac 5f": 4, "Ac 6d": 2, "the rest": 4}, "shares_within_0.3_eV_of_the_conduction_band_bottom_percent": {"Ac 6d": 42, "Hf 5d": 31, "S 3p": 11, "Ac 5f": 2, "the rest": 14}, "shares_of_the_highest_filled_state_percent": {"S 3p": 94, "Ac 5f": 1, "the rest": 5}, "shares_of_the_lowest_empty_state_percent": {"Ac 6d": 42, "Hf 5d": 30, "S 3p": 11, "Ac 5f": 2, "the rest": 16}}, "structure": {"cell": {"a": 7.345, "b": 12.432, "c": 8.07, "beta": 107.66}, "sites": [["Rb", "4g", 0, 0.1717, 0], ["Ac", "4h", 0, 0.3349, 0.5], ["Hf", "2c", 0, 0, 0.5], ["S", "4i", 0.2226, 0, 0.3077], ["S", "8j", 0.212, 0.1483, 0.6921]], "relaxed_in": "r²SCAN+rVV10", "starting_structure": "a calculated one from the Alexandria database"}, "ground_state": {"method": "r²SCAN+rVV10", "program": "our DFT code", "energy_above_hull_meV_per_atom": 73, "magnetic_order": "none"}, "notes_on_the_results": {"notes": ["Part of Ac 6d lies far down, among the s bands, which pull its lower mark down to −11.3 eV, and can pull its centre too, which comes out at −3.33 eV, so neither is given as a value.", "Part of Hf 5d lies far down, among the s bands, which pull its lower mark down to −10.2 eV, and can pull its centre too, which comes out at −2.67 eV, so neither is given as a value.", "The highest energy at which Rb 4p holds most of the states is −9.63 eV, and the next band begins 6.45 eV above that."]}, "run_times": {"this_property": ["Our DFT code, r²SCAN+rVV10 single point with density of states (11 atoms, 4×4×4 k-mesh, 648-point k-mesh for the density of states): 24 s on 16 vCPUs (AMD EPYC)."]}}